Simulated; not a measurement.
{"material": "PdGa on Si(110)", "family": "metallic compounds on silicon and germanium", "design": {"semiconductor": "Si", "face": "(110)", "contact": "PdGa"}, "name": "PdGa on Si(110)", "semiconductor": "Si", "semiconductor_face": "(110)", "contact": "PdGa", "contact_structure": "relaxed from COD 8103055", "contact_space_group": "P2_13", "spin": "none, so any magnetic order is left out", "terminating_element": null, "segregated_element": null, "method": "Periodic cells of alternating semiconductor and contact, each with two interfaces and its own orientation of the contact, which takes the strain. The learned potential PET-MAD chose each cell's endings and arrangement. Our DFT code then relaxed all but the semiconductor's middle in r²SCAN (PAW, 480 eV). A barrier joins r²SCAN's Fermi level to the bulk's HSE06 band edges through the electrostatic potential in that middle, with spin–orbit coupling in the valence edge. It and the interface energy are means of the cell's two interfaces. The interface energy is against the bulk semiconductor and the strained contact, whose strain energy is the learned potential's, at the chemical potentials given, and against the pure element for any added atoms. A relaxation has settled once its forces are under 0.12 eV/Å and the next step promises under 0.03 eV, or once they are under 0.35 eV/Å and two steps have gained under 0.03 eV.", "check_against_measurements": {"summary": "This method failed its comparison with measurements on such contacts. Against published barriers of 12 compound contacts on Si and Ge, half of them sputtered nitrides and most with one reading, it was 0.30 eV off (root mean square). The difference between two contacts was 0.36 eV off, which is worse than the 0.26 eV of predicting none, and had the right sign in only 7 of 18 pairs that differ by 0.2 eV or more. Three of the nitrides, including the worst miss, had an amorphous layer at the interface, which the calculation lacks, but it fails without them too. SiGe and interface energies are unchecked. So these values are this method's, and aren't known to be a real contact's.", "properties": {}}, "notes": ["with one cell, the barrier is that of the arrangement found, and another search could give a different one", "every interface is clean and at 0 K; the search lets the outer 3 to 4 Å of each crystal mix, which for a reactive metal can take up most or all of the contact, as that may be only 11 Å thick", "the search is short and can miss the lowest arrangement, and the barriers have no image lowering or band bending", "the k-mesh is shifted to leave out the zone's centre, so states at a band's very edge aren't sampled; a negative barrier means that the Fermi level lies in the band, and its size is rough", "VASP supplied the band edges' small steps from the k-mesh to the true extrema, and the spin–orbit shift"], "electron_barrier_eV": 0.62, "hole_barrier_eV": 0.5, "hse06_band_gap_eV": 1.12, "interface_energy_J_per_m2": 0.83, "values_are": "means over the cells", "cells_without_a_result": 0, "barrier_standard_error_eV": 0.14, "barrier_standard_error_is": "from the 0.14 eV by which such a contact's cells usually scatter", "chemical_potentials_against_the_elements_eV": {"Si": 0.0, "Pd": -0.66, "Ga": -0.66}, "cells": [{"contact_face": "(110)", "contact_strains_percent": [-3.9, -3.9], "area_angstrom2": 62.8, "formula": "Ga24Pd32Si78", "electron_barrier_eV": 0.62, "hole_barrier_eV": 0.5, "interface_energy_J_per_m2": 0.83, "k_mesh": [4, 4, 1], "largest_force_eV_per_angstrom": 0.076, "relaxation_settled": true, "thickest_mixed_layer_angstrom": 1.4, "contact_atoms": 56, "contact_atoms_over_3.6_angstrom_from_the_semiconductors": 31, "structure_from_the_learned_potential": {"lattice_angstrom": [[3.846, 5.44, 0.0], [-7.693, 5.44, 0.0], [-0.618, 1.523, 37.594]], "species": ["Ga", "Ga", "Ga", "Ga", "Ga", "Pd", "Pd", "Ga", "Pd", "Pd", "Pd", "Pd", "Si", "Pd", "Pd", "Si", "Si", "Si", "Si", "Si", "Pd", "Si", "Si", "Si", "Si", "Si", "Si", "Si", "Si", "Si", "Si", "Si", "Si", "Si", "Si", "Si", "Si", "Si", "Si", "Si", "Si", "Si", "Si", "Si", "Si", "Si", "Si", "Si", "Si", "Si", "Si", "Si", "Si", "Si", "Si", "Si", "Si", "Si", "Si", "Si", "Si", "Si", "Si", "Si", "Si", "Si", "Si", "Si", "Si", "Si", "Si", "Si", "Si", "Si", "Si", "Si", "Si", "Si", "Si", "Si", "Si", "Si", "Si", "Si", "Si", "Si", "Si", "Si", "Si", "Si", "Si", "Pd", "Si", "Pd", "Pd", "Si", "Pd", "Pd", "Pd", "Ga", "Ga", "Pd", "Ga", "Ga", "Ga", "Ga", "Ga", "Pd", "Ga", "Pd", "Pd", "Pd", "Pd", "Pd", "Pd", "Pd", "Ga", "Ga", "Ga", "Ga", "Ga", "Ga", "Ga", "Ga", "Pd", "Pd", "Pd", "Pd", "Pd", "Pd", "Pd", "Pd", "Ga", "Ga"], "cartesian_positions_angstrom": [[-3.752, 6.449, -15.693], [0.167, 3.729, -15.479], [-2.861, 3.7, -15.253], [-6.704, 6.51, -15.139], [-3.679, 9.286, -14.384], [-5.172, 4.567, -14.502], [-1.392, 1.85, -14.426], [0.218, 6.363, -14.222], [-2.053, 7.233, -13.774], [-4.875, 7.224, -13.535], [-1.194, 4.491, -13.45], [1.767, 4.473, -13.404], [-3.345, 5.42, -12.941], [-3.538, 3.01, -12.696], [0.312, 0.59, -12.704], [-1.311, 2.293, -11.934], [-1.926, 8.155, -11.586], [1.699, 2.478, -11.543], [-3.974, 9.412, -11.505], [0.117, 4.179, -11.504], [-5.133, 5.052, -11.531], [-1.89, 1.429, -9.732], [-1.926, 6.801, -9.648], [3.788, 5.397, -9.586], [0.034, 5.514, -9.609], [-3.848, 5.448, -9.609], [-5.8, 6.758, -9.508], [-1.898, 2.749, -7.758], [-1.924, 8.148, -7.708], [0.014, 4.126, -7.695], [-3.842, 4.065, -7.72], [-3.851, 9.495, -7.658], [1.906, 2.739, -7.634], [-1.923, 6.802, -5.773], [-5.768, 6.785, -5.752], [-1.913, 1.38, -5.803], [-3.84, 5.429, -5.781], [-0.003, 0.001, -5.761], [0.006, 5.459, -5.761], [-3.846, 4.08, -3.846], [-3.846, 9.519, -3.846], [0.0, 4.08, -3.846], [-1.923, 8.159, -3.846], [1.923, 2.72, -3.846], [-1.923, 2.72, -3.846], [-1.923, 6.8, -1.923], [-5.77, 6.8, -1.923], [-1.923, 1.36, -1.923], [-3.846, 5.44, -1.923], [0.0, 0.0, -1.923], [0.0, 5.44, -1.923], [-3.846, 4.08, 0.0], [-3.846, 9.519, 0.0], [0.0, 4.08, 0.0], [-1.923, 8.159, 0.0], [1.923, 2.72, 0.0], [-1.923, 2.72, 0.0], [-1.923, 6.8, 1.923], [-5.77, 6.8, 1.923], [-1.923, 1.36, 1.923], [-3.846, 5.44, 1.923], [0.0, 0.0, 1.923], [0.0, 5.44, 1.923], [-3.846, 4.08, 3.846], [-3.846, 9.519, 3.846], [0.0, 4.08, 3.846], [-1.923, 8.159, 3.846], [1.923, 2.72, 3.846], [-1.923, 2.72, 3.846], [-1.918, 6.811, 5.779], [-5.773, 6.775, 5.756], [-1.934, 1.371, 5.792], [-3.835, 5.432, 5.797], [-0.016, 0.0, 5.755], [-0.008, 5.45, 5.749], [-3.865, 9.459, 7.626], [-0.02, 4.074, 7.646], [1.887, 2.72, 7.648], [-1.906, 8.176, 7.708], [-1.935, 2.716, 7.751], [-3.834, 4.105, 7.771], [-3.892, 10.804, 9.506], [-5.844, 6.765, 9.546], [-0.008, 5.425, 9.563], [1.928, 6.757, 9.674], [-1.891, 6.855, 9.66], [-3.845, 5.514, 9.69], [-0.06, 4.06, 11.465], [-3.739, 9.821, 11.632], [-1.679, 8.124, 11.69], [1.374, 2.201, 11.692], [-5.115, 5.083, 11.716], [-1.59, 2.311, 11.83], [-4.049, 7.594, 12.304], [-0.345, 6.09, 12.526], [-2.752, 5.493, 12.6], [0.178, 0.746, 13.169], [1.836, 4.206, 13.203], [-3.496, 3.281, 13.238], [-5.753, 4.446, 14.145], [1.744, 6.784, 14.155], [-2.078, 7.332, 14.221], [-4.418, 8.036, 14.771], [-0.341, 5.111, 14.812], [0.464, 2.614, 15.008], [-3.406, 5.316, 15.2], [3.368, 5.243, 15.661], [-1.872, 3.351, 15.868], [-0.373, 8.008, 15.903], [-5.784, 6.158, 15.934], [1.224, 6.119, 16.686], [-2.649, 8.87, 16.642], [2.139, 3.397, 16.959], [-1.666, 6.086, 16.94], [-0.146, 1.766, 17.63], [-3.978, 4.492, 17.665], [-0.163, 4.262, 17.769], [-4.002, 6.998, 17.712], [-2.415, 2.577, 18.422], [-6.31, 5.287, 18.384], [2.381, 5.282, 18.827], [-1.467, 7.988, 18.825], [1.49, 2.558, 19.442], [-2.315, 5.285, 19.461], [0.045, 6.097, 19.58], [-3.809, 8.805, 19.521], [-0.722, 3.401, 20.276], [-4.574, 6.094, 20.179], [0.226, 0.66, 20.591], [-3.605, 3.358, 20.584], [1.794, 4.49, 21.3], [-2.029, 7.177, 21.342], [-2.114, 1.537, 21.444], [-5.945, 4.242, 21.352]]}, "structure_relaxed_in_r2scan": {"lattice_angstrom": [[3.846, 5.44, 0.0], [-7.693, 5.44, 0.0], [-0.63, 1.56, 37.622]], "species": ["Ga", "Ga", "Ga", "Ga", "Ga", "Pd", "Pd", "Ga", "Pd", "Pd", "Pd", "Pd", "Si", "Pd", "Pd", "Si", "Si", "Si", "Si", "Si", "Pd", "Si", "Si", "Si", "Si", "Si", "Si", "Si", "Si", "Si", "Si", "Si", "Si", "Si", "Si", "Si", "Si", "Si", "Si", "Si", "Si", "Si", "Si", "Si", "Si", "Si", "Si", "Si", "Si", "Si", "Si", "Si", "Si", "Si", "Si", "Si", "Si", "Si", "Si", "Si", "Si", "Si", "Si", "Si", "Si", "Si", "Si", "Si", "Si", "Si", "Si", "Si", "Si", "Si", "Si", "Si", "Si", "Si", "Si", "Si", "Si", "Si", "Si", "Si", "Si", "Si", "Si", "Si", "Si", "Si", "Si", "Pd", "Si", "Pd", "Pd", "Si", "Pd", "Pd", "Pd", "Ga", "Ga", "Pd", "Ga", "Ga", "Ga", "Ga", "Ga", "Pd", "Ga", "Pd", "Pd", "Pd", "Pd", "Pd", "Pd", "Pd", "Ga", "Ga", "Ga", "Ga", "Ga", "Ga", "Ga", "Ga", "Pd", "Pd", "Pd", "Pd", "Pd", "Pd", "Pd", "Pd", "Ga", "Ga"], "cartesian_positions_angstrom": [[-3.742, 6.422, -15.704], [0.165, 3.694, -15.473], [-2.858, 3.69, -15.244], [-6.714, 6.473, -15.162], [-3.684, 9.247, -14.435], [-5.182, 4.539, -14.5], [-1.414, 1.825, -14.402], [0.217, 6.327, -14.261], [-2.035, 7.206, -13.755], [-4.863, 7.191, -13.553], [-1.176, 4.451, -13.422], [1.819, 4.451, -13.284], [-3.332, 5.382, -12.974], [-3.533, 2.974, -12.648], [0.356, 0.587, -12.713], [-1.237, 2.265, -11.934], [-1.98, 8.182, -11.596], [1.722, 2.439, -11.541], [-3.995, 9.462, -11.468], [0.162, 4.176, -11.47], [-5.088, 5.056, -11.527], [-1.916, 1.468, -9.721], [-1.942, 6.816, -9.659], [3.752, 5.436, -9.549], [0.026, 5.536, -9.602], [-3.847, 5.446, -9.57], [-5.807, 6.731, -9.491], [-1.905, 2.761, -7.745], [-1.939, 8.161, -7.711], [0.005, 4.137, -7.694], [-3.85, 4.062, -7.694], [-3.87, 9.501, -7.649], [1.892, 2.741, -7.64], [-1.926, 6.808, -5.779], [-5.776, 6.788, -5.754], [-1.916, 1.385, -5.801], [-3.847, 5.438, -5.778], [-0.013, 0.003, -5.754], [0.004, 5.463, -5.761], [-3.846, 4.08, -3.846], [-3.846, 9.519, -3.846], [0.0, 4.08, -3.846], [-1.923, 8.159, -3.846], [1.923, 2.72, -3.846], [-1.923, 2.72, -3.846], [-1.923, 6.8, -1.923], [-5.77, 6.8, -1.923], [-1.923, 1.36, -1.923], [-3.846, 5.44, -1.923], [0.0, 0.0, -1.923], [0.0, 5.44, -1.923], [-3.846, 4.08, 0.0], [-3.846, 9.519, 0.0], [0.0, 4.08, 0.0], [-1.923, 8.159, 0.0], [1.923, 2.72, 0.0], [-1.923, 2.72, 0.0], [-1.923, 6.8, 1.923], [-5.77, 6.8, 1.923], [-1.923, 1.36, 1.923], [-3.846, 5.44, 1.923], [0.0, 0.0, 1.923], [0.0, 5.44, 1.923], [-3.846, 4.08, 3.846], [-3.846, 9.519, 3.846], [0.0, 4.08, 3.846], [-1.923, 8.159, 3.846], [1.923, 2.72, 3.846], [-1.923, 2.72, 3.846], [-1.919, 6.812, 5.778], [-5.772, 6.775, 5.749], [-1.928, 1.37, 5.792], [-3.836, 5.434, 5.795], [-0.012, -0.002, 5.753], [-0.008, 5.451, 5.745], [-3.855, 9.457, 7.617], [-0.017, 4.08, 7.638], [1.89, 2.727, 7.625], [-1.897, 8.173, 7.702], [-1.932, 2.718, 7.744], [-3.831, 4.101, 7.756], [-3.891, 10.818, 9.484], [-5.841, 6.777, 9.501], [0.006, 5.429, 9.554], [1.938, 6.77, 9.665], [-1.868, 6.858, 9.668], [-3.836, 5.535, 9.645], [-0.045, 4.055, 11.468], [-3.672, 9.82, 11.606], [-1.69, 8.137, 11.704], [1.409, 2.212, 11.658], [-5.069, 5.109, 11.69], [-1.565, 2.303, 11.83], [-4.076, 7.647, 12.364], [-0.36, 6.096, 12.507], [-2.764, 5.524, 12.614], [0.212, 0.75, 13.156], [1.816, 4.247, 13.23], [-3.502, 3.286, 13.214], [-5.763, 4.425, 14.149], [1.756, 6.802, 14.141], [-2.097, 7.327, 14.227], [-4.44, 8.002, 14.824], [-0.328, 5.095, 14.81], [0.441, 2.601, 15.072], [-3.429, 5.313, 15.192], [3.36, 5.235, 15.652], [-1.894, 3.348, 15.842], [-0.377, 8.009, 15.902], [-5.821, 6.132, 15.946], [1.234, 6.104, 16.711], [-2.647, 8.837, 16.684], [2.137, 3.4, 16.955], [-1.641, 6.071, 16.906], [-0.158, 1.773, 17.639], [-3.982, 4.51, 17.653], [-0.168, 4.265, 17.797], [-4.018, 6.989, 17.733], [-2.433, 2.593, 18.414], [-6.312, 5.287, 18.395], [2.358, 5.275, 18.862], [-1.459, 7.987, 18.835], [1.489, 2.567, 19.454], [-2.327, 5.285, 19.447], [0.02, 6.102, 19.609], [-3.815, 8.793, 19.537], [-0.726, 3.388, 20.289], [-4.571, 6.084, 20.21], [0.231, 0.647, 20.575], [-3.597, 3.366, 20.6], [1.77, 4.501, 21.335], [-2.031, 7.188, 21.357], [-2.116, 1.543, 21.479], [-5.948, 4.246, 21.381]]}}], "notes_on_the_results": {"notes": ["the chemical potentials given are in the middle of the range that the two crystals allow; the search could add or remove atoms at those, as if from a reservoir, and the interface energy includes what that gained; had the two crystals been their only source, with pure elements left over, the same cells would give about 1.5 J/m², or less if those elements reacted in turn"]}, "run_times": ["structure search with the learned potential PET-MAD (134 atoms): 698 s on 16 vCPUs (AMD EPYC).", "r²SCAN relaxation in our DFT code (134 atoms): 287 s on 16 vCPUs (AMD EPYC).", "r²SCAN single point in our DFT code (134 atoms): 698 s on 16 vCPUs (Intel Xeon)."]}